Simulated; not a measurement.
{"step": "SiN(CH3)2* → N(CH3)2* + Si*", "face": "Mo₃Si(110)", "about": "Part of a network of reactions for the thermal atomic layer deposition of Mo3Si on itself. The slab was cut from the crystal at rev-vdW-DF2's lattice (a = 4.891 Å), and is 6.7 Å thick, with its lowest 44% of atoms held and Si outermost. In rev-vdW-DF2 it had the lowest surface energy of 15 endings of 5 low-index faces that aren't polar, each in its smallest cell, at chemical potentials midway between those of the film's equilibria with its two neighbouring solids. In rev-vdW-DF2's tests of this slab with Cl, CO and an adatom, a finer k-mesh than the energies' moved an energy of adsorption by up to 0.008 eV (0.5%), a wider cell (where the site was the same) by 0.005 eV (0.3%), and more held layers by 0.05 eV (3.1%), where the percentages are of those energies' mean size.", "method": "Plane-wave PAW DFT in our DFT code. rev-vdW-DF2 made the structures and vibrations, from starts that learned potentials proposed, and r²SCAN+rVV10, optB88-vdW and RPBE are single points on those structures. optB88-vdW is close kin to rev-vdW-DF2, so their agreement shows little, and RPBE has no dispersion, so it binds large fragments too weakly. A star marks what is adsorbed. Each fragment is alone in its cell on a clean face, where a film that grows is crowded and rough. Energies are electronic, with no zero-point energy unless they say so. The slab is Mo48Si24, with its lowest 32 atoms held, in a cell of 1.35 nm² by 22.5 Å, with a dipole correction. Its k-mesh is 2×2 shifted for structures and 3×3 shifted for energies, which are extrapolated from a Gaussian smearing of 0.2 eV. Each energy had a search for lower electronic states. rev-vdW-DF2's also tested for a magnet, and the other methods have spin only where it found one. Wavenumbers are with the slab held still, so by the reduced mass the stretch of a bond to one of its atoms is too low, by up to about half where that atom is much the lighter. Reactants and products are each at their lowest found, and apart, from runs that aren't among those timed here. Atoms count as bonded within 1.22 times the sum of their covalent radii plus 0.1 Å, and hollows of different stacking aren't told apart.", "search": "The learned potential PET-MAD began 18 scans and 40 guesses with the bonds half made, and refined the lowest, which it also tried at 24 other places. Another learned potential climbed from 32 copies of the lowest tops. DFT tried 3 of the lowest paths, and a lower one may exist. Moves between sites and conformers are taken to be faster than the step. One calculator jumped between all these structures, which is the likely cause of any warning on its trajectory's energy.", "known_errors": ["Against 15 barriers of small molecules on Ru, Rh, Ir and NiAl, derived from measurements (three are those of functionals that match molecular beams, one of them RPBE), the mean absolute error was 0.41 eV (46% of the mean size) in rev-vdW-DF2, 0.50 (55%) in r²SCAN+rVV10, 0.35 (39%) in optB88-vdW and 0.16 (18%) in RPBE. On average rev-vdW-DF2 put the 7 from the gas 0.56 eV (77%) too low, the 5 splittings on the surface 0.29 eV (31%) too low and the 3 recombinations 0.28 eV (22%) too high. In rev-vdW-DF2, 29 differences between them of over 0.2 eV (0.87 on average) were 58% off, and 86% had the right sign. So rev-vdW-DF2 missed our pass mark (0.2 eV and 25%, with differences under 50% off and 85% right in sign). RPBE met it. Trends between faces are barely tested. No measured case had a halogen, a precursor or a large ligand, or was on Mo or a silicide.", "A random 162 steps were searched again on PET-MAD alone, about three times as hard and from another seed. In rev-vdW-DF2 its top was over 0.1 eV lower (about 14% of a typical barrier) in 24, and that much higher in 11. Only 10 of the lower ones were converged saddles that lead to the products, and those were at most 0.5 eV lower.", "As a test of the program alone, VASP made r²SCAN+rVV10 single points on the same structures for 1099 steps of smaller fragments without spin. Its barriers differed from our DFT code's by a mean 0.004 eV (0.6% of their mean size), and by at most 0.03."], "outcome": "The top is a saddle that was converged on DFT's forces, with a negative curvature along its mode. DFT relaxations from its two sides gave the structures before and after it. Those could stop at 0.05 eV/Å, so either may be a shelf and no true minimum.", "top_above_the_reactants_eV": {"rev-vdW-DF2": 0.21, "r²SCAN+rVV10": 0.24, "optB88-vdW": 0.2, "RPBE": 0.14, "range": "0.10 eV, 51% of their mean size (0.04 eV without RPBE)"}, "reaction_energy_eV": {"rev-vdW-DF2": -0.09, "r²SCAN+rVV10": -0.09, "optB88-vdW": -0.08, "RPBE": -0.01, "range": "0.08 eV, of values near zero (0.01 eV without RPBE)", "signs": "too near zero to tell"}, "rates": {"about": "By transition-state theory, at kT/h over the highest in free energy of the top and the two sides, with no tunnelling, diffusion or count of equivalent paths. Where two fragments meet, a constant is per site, and is to be multiplied by both coverages. The adsorbate's atoms vibrate harmonically on a rigid slab, with imaginary modes and those under 50 cm⁻¹ raised to that, which understates the entropy of what is loosely bound.", "°C": [200, 300, 400], "forward": {"rev-vdW-DF2_zero_point_change_to_the_top_eV": -0.04, "rev-vdW-DF2_prefactor_over_the_top_at_300_°C_per_s": "2.6e+13", "log10_rate_constant_per_s": {"rev-vdW-DF2": [11.5, 11.9, 12.1], "r²SCAN+rVV10": [11.2, 11.6, 11.9], "optB88-vdW": [11.6, 12.0, 12.2], "RPBE": [12.3, 12.5, 12.7], "range": [1.1, 0.9, 0.8], "range_without_RPBE": [0.4, 0.4, 0.3]}}, "backward": {"rev-vdW-DF2_zero_point_change_to_the_top_eV": -0.02, "rev-vdW-DF2_prefactor_over_the_top_at_300_°C_per_s": "1.6e+13", "log10_rate_constant_per_s": {"rev-vdW-DF2": [10.2, 10.7, 11.1], "r²SCAN+rVV10": [9.9, 10.5, 10.9], "optB88-vdW": [10.4, 10.9, 11.3], "RPBE": [11.8, 12.1, 12.3], "range": [1.9, 1.6, 1.4], "range_without_RPBE": [0.5, 0.4, 0.4]}}}, "in_rev-vdW-DF2": {"apart": {"SiN(CH3)2*": "N to 1 Si; Si to 3 Mo and 2 Si", "N(CH3)2*": "N to 1 Mo and 1 Si", "Si*": "Si to 3 Mo and 1 Si"}, "along_the_path": {"before": {"eV_against_the_top_on_the_structures_mesh": -0.21, "parting_N5–Si10_Å": 2.0, "bonded": "N to 1 Si; Si to 3 Mo and 2 Si"}, "top": {"eV_against_the_top_on_the_structures_mesh": 0.0, "parting_N5–Si10_Å": 2.77, "bonded": "N to 1 Si; Si to 3 Mo and 2 Si"}, "after": {"eV_against_the_top_on_the_structures_mesh": -0.35, "parting_N5–Si10_Å": 3.97, "bonded": "N to 1 Mo and 1 Si; Si to 3 Mo and 3 Si"}}, "at_the_top": {"bonds_to_the_slab_Å": {"N5–Si(s)": [1.79], "Si10–Si(s)": [2.39, 2.85], "Si10–Mo(s)": [2.51, 2.77, 2.83]}, "own_bonds_Å": {"C1–N5": 1.46, "N5–C6": 1.46}, "bader_charge_e": -0.75, "bader_charges_e": {"C1": 0.33, "N5": -1.39, "C6": 0.33, "Si10": -0.05}, "work_function_eV": {"clean": 4.7, "with_it": 4.39}, "d_band_centre_of_the_bonded_atoms_when_clean_eV": -0.36, "largest_move_of_a_slab_atom_Å": 0.18, "wavenumbers_cm-1": "131i 62 84 107 134 187 223 258 271 287 294 507 930 1037 1067 1111 1146 1227 1383 1404 1415 1430 1432 1452 2874 2884 2933 2939 2991 3002", "structure_Å": "C1 0.00 0.00 2.87; H2 -0.21 0.69 3.71; H3 0.45 -0.92 3.28; H4 -0.95 -0.26 2.39; N5 0.90 0.64 1.91; C6 2.15 1.06 2.53; H7 1.93 1.72 3.39; H8 2.74 0.20 2.89; H9 2.75 1.63 1.81; Si10 -0.58 2.75 0.89; Si(s) 0.70 0.31 0.17; Mo(s) -1.31 3.90 -1.59; Mo(s) 0.70 2.46 -1.55; Mo(s) -1.78 1.12 -0.59; Si(s) 0.72 4.61 0.11"}}, "run_times": ["a search for a fragment's poses with the learned potential PET-MAD (82 atoms): 632 s on 16 vCPUs (Intel Xeon).", "a search for a step's saddles with the learned potential PET-MAD (82 atoms): 1,128 s on 16 vCPUs (Intel Xeon).", "rev-vdW-DF2 search for a saddle and its ends in our DFT code, with the learned potential PET-MAD choosing the steps, 2 runs (82 atoms): 297 to 1,991 s each on 16 vCPUs (AMD EPYC, Intel Xeon).", "rev-vdW-DF2 relaxation of a slab in our DFT code (72 atoms): 31 s on 16 vCPUs (AMD EPYC).", "rev-vdW-DF2 single point on a slab in our DFT code, with a search for lower electronic states, 3 runs (72 to 82 atoms): 19 to 259 s each on 16 vCPUs (AMD EPYC).", "r²SCAN+rVV10 single point on a slab in our DFT code, with a search for lower electronic states, 2 runs (72 to 82 atoms): 95 to 134 s each on 16 vCPUs (AMD EPYC).", "optB88-vdW single point on a slab in our DFT code, with a search for lower electronic states, 2 runs (72 to 82 atoms): 30 to 163 s each on 16 vCPUs (AMD EPYC, Intel Xeon).", "RPBE single point on a slab in our DFT code, with a search for lower electronic states, 2 runs (72 to 82 atoms): 35 to 39 s each on 16 vCPUs (AMD EPYC).", "searches for saddles and their ends with a learned potential, and not DFT (82 atoms): 38 s on one shared H100.", "rev-vdW-DF2 force constants of an adsorbate by finite differences in our DFT code, 2 runs (82 atoms): 455 to 1,542 s each on 16 vCPUs (AMD EPYC, Intel Xeon)."]}